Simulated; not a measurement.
{"step": "CH3CC* → CH3C* + C*", "face": "Ru(10-11)", "about": "Part of a network of reactions for the thermal atomic layer deposition of Ru on itself. The slab was cut from the crystal at rev-vdW-DF2's lattice (a = 2.711, c = 4.276 Å), and is 6.5 Å thick, with its lowest 50% of atoms held. In rev-vdW-DF2 its surface energy is 10% above that of the lowest face that was tried, (0001). In rev-vdW-DF2's tests of this slab with Cl, CO and an adatom, a finer k-mesh than the energies' moved an energy of adsorption by up to 0.02 eV (1.0%), a wider cell (where the site was the same) by 0.008 eV (0.4%), and more held layers by 0.09 eV (4.8%), where the percentages are of those energies' mean size.", "method": "Plane-wave PAW DFT in our DFT code. rev-vdW-DF2 made the structures and vibrations, from starts that learned potentials proposed, and r²SCAN+rVV10, optB88-vdW and RPBE are single points on those structures. optB88-vdW is close kin to rev-vdW-DF2, so their agreement shows little, and RPBE has no dispersion, so it binds large fragments too weakly. A star marks what is adsorbed. Each fragment is alone in its cell on a clean face, where a film that grows is crowded and rough. Energies are electronic, with no zero-point energy unless they say so. The slab is Ru56, with its lowest 28 atoms held, in a cell of 0.93 nm² by 22.5 Å, with a dipole correction. Its k-mesh is 2×2 shifted for structures and 3×3 for energies, which are extrapolated from a Gaussian smearing of 0.2 eV. Each energy had a search for lower electronic states. rev-vdW-DF2's also tested for a magnet, and the other methods have spin only where it found one. Wavenumbers are with the slab held still, so by the reduced mass the stretch of a bond to one of its atoms is too low, by up to about half where that atom is much the lighter. Reactants and products are each at their lowest found, and apart, from runs that aren't among those timed here. Atoms count as bonded within 1.22 times the sum of their covalent radii plus 0.1 Å, and hollows of different stacking aren't told apart.", "search": "The learned potential PET-MAD began 18 scans and 40 guesses with the bonds half made, and refined the lowest, which it also tried at 24 other places. Another learned potential climbed from 32 copies of the lowest tops. DFT tried 2 of the lowest paths, and a lower one may exist. Moves between sites and conformers are taken to be faster than the step. One calculator jumped between all these structures, which is the likely cause of any warning on its trajectory's energy.", "known_errors": ["Against 15 barriers of small molecules on Ru, Rh, Ir and NiAl, derived from measurements (three are those of functionals that match molecular beams, one of them RPBE), the mean absolute error was 0.41 eV (46% of the mean size) in rev-vdW-DF2, 0.50 (55%) in r²SCAN+rVV10, 0.35 (39%) in optB88-vdW and 0.16 (18%) in RPBE. On average rev-vdW-DF2 put the 7 from the gas 0.56 eV (77%) too low, the 5 splittings on the surface 0.29 eV (31%) too low and the 3 recombinations 0.28 eV (22%) too high. In rev-vdW-DF2, 29 differences between them of over 0.2 eV (0.87 on average) were 58% off, and 86% had the right sign. So rev-vdW-DF2 missed our pass mark (0.2 eV and 25%, with differences under 50% off and 85% right in sign). RPBE met it. Trends between faces are barely tested. No measured case had a halogen, a precursor or a large ligand, or was on Mo or a silicide.", "A random 162 steps were searched again on PET-MAD alone, about three times as hard and from another seed. In rev-vdW-DF2 its top was over 0.1 eV lower (about 14% of a typical barrier) in 24, and that much higher in 11. Only 10 of the lower ones were converged saddles that lead to the products, and those were at most 0.5 eV lower.", "As a test of the program alone, VASP made r²SCAN+rVV10 single points on the same structures for 1099 steps of smaller fragments without spin. Its barriers differed from our DFT code's by a mean 0.004 eV (0.6% of their mean size), and by at most 0.03."], "outcome": "The top is a saddle that was converged on DFT's forces, with a negative curvature along its mode. DFT relaxations from its two sides gave the structures before and after it. Those could stop at 0.05 eV/Å, so either may be a shelf and no true minimum.", "top_above_the_reactants_eV": {"rev-vdW-DF2": 0.58, "r²SCAN+rVV10": 0.55, "optB88-vdW": 0.69, "RPBE": 0.67, "range": "0.14 eV, 22% of their mean size (0.14 eV without RPBE)"}, "reaction_energy_eV": {"rev-vdW-DF2": -0.88, "r²SCAN+rVV10": -1.04, "optB88-vdW": -0.75, "RPBE": -0.71, "range": "0.33 eV, 39% of their mean size (0.29 eV without RPBE)", "signs": "agree"}, "rates": {"about": "By transition-state theory, at kT/h over the highest in free energy of the top and the two sides, with no tunnelling, diffusion or count of equivalent paths. Where two fragments meet, a constant is per site, and is to be multiplied by both coverages. The adsorbate's atoms vibrate harmonically on a rigid slab, with imaginary modes and those under 50 cm⁻¹ raised to that, which understates the entropy of what is loosely bound.", "°C": [200, 300, 400], "forward": {"rev-vdW-DF2_zero_point_change_to_the_top_eV": -0.06, "rev-vdW-DF2_prefactor_over_the_top_at_300_°C_per_s": "1.3e+13", "log10_rate_constant_per_s": {"rev-vdW-DF2": [7.5, 8.5, 9.3], "r²SCAN+rVV10": [7.8, 8.8, 9.5], "optB88-vdW": [6.4, 7.6, 8.5], "RPBE": [6.7, 7.8, 8.7], "range": [1.4, 1.2, 1.0], "range_without_RPBE": [1.4, 1.2, 1.0]}}, "backward": {"rev-vdW-DF2_zero_point_change_to_the_top_eV": -0.01, "rev-vdW-DF2_prefactor_over_the_top_at_300_°C_per_s": "1.0e+13", "log10_rate_constant_per_s": {"rev-vdW-DF2": [-2.4, 0.3, 2.2], "r²SCAN+rVV10": [-3.9, -0.9, 1.2], "optB88-vdW": [-2.3, 0.4, 2.3], "RPBE": [-1.5, 1.0, 2.9], "range": [2.4, 1.9, 1.7], "range_without_RPBE": [1.6, 1.3, 1.1]}}}, "in_rev-vdW-DF2": {"apart": {"CH3CC*": "C to 4 Ru; C to 2 Ru", "C*": "C to 5 Ru", "CH3C*": "C to 4 Ru"}, "along_the_path": {"before": {"eV_against_the_top_on_the_structures_mesh": -0.57, "parting_C1–C2_Å": 1.39, "bonded": "C to 4 Ru; C to 2 Ru"}, "top": {"eV_against_the_top_on_the_structures_mesh": 0.0, "parting_C1–C2_Å": 1.88, "bonded": "C to 4 Ru; C to 3 Ru"}, "after": {"eV_against_the_top_on_the_structures_mesh": -0.43, "parting_C1–C2_Å": 2.54, "bonded": "C to 5 Ru; C to 3 Ru"}}, "at_the_top": {"bonds_to_the_slab_Å": {"C1–Ru(s)": [2.03, 2.04, 2.07, 2.08], "C2–Ru(s)": [2.07, 2.1, 2.11]}, "own_bonds_Å": {"C1–C2": 1.88, "C2–C3": 1.5, "C3–H4": 1.1, "C3–H5": 1.1, "C3–H6": 1.1}, "bader_charge_e": -0.93, "bader_charges_e": {"C1": -0.66, "C2": -0.4, "C3": 0.04, "H4": 0.03, "H5": 0.03, "H6": 0.03}, "work_function_eV": {"clean": 5.2, "with_it": 4.8}, "d_band_centre_of_the_bonded_atoms_when_clean_eV": -1.38, "largest_move_of_a_slab_atom_Å": 0.08, "wavenumbers_cm-1": "384i 27i 132 162 332 361 428 456 511 963 967 1094 1335 1401 1405 2923 2984 2992", "structure_Å": "C1 0.00 0.00 0.58; C2 1.76 0.01 1.25; C3 1.78 0.01 2.74; H4 0.76 0.02 3.17; H5 2.30 -0.89 3.12; H6 2.32 0.90 3.12; Ru(s) 1.23 1.42 -0.22; Ru(s) 1.23 -1.40 -0.22; Ru(s) -1.46 1.38 0.04; Ru(s) -1.46 -1.37 0.05; Ru(s) 3.45 0.01 0.05"}}, "run_times": ["a search for a fragment's poses with the learned potential PET-MAD (62 atoms): 537 s on 16 vCPUs (Intel Xeon).", "a search for a step's saddles with the learned potential PET-MAD (62 atoms): 386 s on 16 vCPUs (AMD EPYC).", "rev-vdW-DF2 search for a saddle and its ends in our DFT code, with the learned potential PET-MAD choosing the steps (62 atoms): 1,216 s on 16 vCPUs (Intel Xeon).", "rev-vdW-DF2 relaxation of a slab in our DFT code (56 atoms): 27 s on 16 vCPUs (AMD EPYC).", "rev-vdW-DF2 single point on a slab in our DFT code, with a search for lower electronic states, 3 runs (56 to 62 atoms): 19 to 539 s each on 16 vCPUs (AMD EPYC, Intel Xeon).", "r²SCAN+rVV10 single point on a slab in our DFT code, with a search for lower electronic states, 2 runs (56 to 62 atoms): 134 to 267 s each on 16 vCPUs (AMD EPYC, Intel Xeon).", "optB88-vdW single point on a slab in our DFT code, with a search for lower electronic states, 2 runs (56 to 62 atoms): 43 to 45 s each on 16 vCPUs (AMD EPYC).", "RPBE single point on a slab in our DFT code, with a search for lower electronic states, 2 runs (56 to 62 atoms): 64 to 65 s each on 16 vCPUs (Intel Xeon).", "searches for saddles and their ends with a learned potential, and not DFT (62 atoms): 20 s on one shared H100.", "rev-vdW-DF2 force constants of an adsorbate by finite differences in our DFT code (62 atoms): 538 s on 16 vCPUs (Intel Xeon)."]}